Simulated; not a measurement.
{"formula": "C9H16O5", "space_group": "P2_1", "property": "Bader charges", "method": {"name": "r²SCAN+rVV10, with Bader's analysis of the density", "program": "our DFT code", "known_error": "In our tests on over 100 crystals, our DFT code's and VASP's mean charges of an element differed by 0.01 e in the median, and by about 0.3 e at most, in perchlorates, where our DFT code's match a calculation with all the electrons."}, "notes": ["Sites are numbered by element in the order of the structure's list, and are given only where an element's atoms differ by 0.05 e or more.", "A Bader charge is not an oxidation state: in a salt it's usually smaller, and in an alloy it also counts how the atoms share the space.", "Our own script averages the atoms' charges, and gives any maximum of the density on a bond between two like atoms of a non-metal or metalloid to those atoms.", "The remaining notes are on the crystal's structure and ground state.", "In a crystal of molecules, the gap in r²SCAN+rVV10 was typically 35 to 45% narrower than by G₀W₀ in our tests."], "structure": {"cell": {"a": 6.05, "b": 9.539, "c": 8.093, "beta": 102.49}, "sites": [["C", "2a", 0.0093, 0, 0.1224], ["C", "2a", 0.0911, 0.1817, 0.705], ["C", "2a", 0.1526, 0.3243, 0.6454], ["C", "2a", 0.1639, 0.9395, 0.2789], ["C", "2a", 0.2223, 0.4294, 0.9206], ["C", "2a", 0.2666, 0.3147, 0.4976], ["C", "2a", 0.2702, 0.6767, 0.9134], ["C", "2a", 0.374, 0.5467, 1.0097], ["C", "2a", 0.3748, 0.7195, 0.7661], ["H", "2a", -0.0243, 0.1275, 0.6028], ["H", "2a", 0.0108, 0.1868, 0.8129], ["H", "2a", 0.0899, 0.9887, 0.0137], ["H", "2a", 0.1568, 0.2633, 0.3901], ["H", "2a", 0.2222, 0.3375, 1.0017], ["H", "2a", 0.2465, 0.8446, 0.2461], ["H", "2a", 0.2452, 0.1199, 0.7402], ["H", "2a", 0.213, 0.8671, 0.6091], ["H", "2a", 0.2866, 0.7652, 1.0014], ["H", "2a", 0.2959, 0.0147, 0.3322], ["H", "2a", 0.3072, 0.4198, 0.4603], ["H", "2a", 0.3175, 0.6483, 0.6595], ["H", "2a", 0.4226, 0.2545, 0.536], ["H", "2a", 0.4601, 0.4849, 0.2396], ["H", "2a", 0.4403, 0.212, 0.1957], ["H", "2a", 0.4507, 0.0296, 0.0018], ["O", "2a", 0.0332, 0.6462, 0.8539], ["O", "2a", 0.0446, 0.9108, 0.4098], ["O", "2a", 0.3063, 0.3971, 0.7741], ["O", "2a", 0.3184, 0.8612, 0.7192], ["O", "2a", 0.3592, 0.5582, 0.1808]], "relaxed_in": "r²SCAN+rVV10", "starting_structure": "a measured one from the Crystallography Open Database"}, "values": {"mean_charges_e": {"C": 0.43, "H": 0.11, "O": -1.14}, "charges_of_unlike_sites_e": {"C1": 0.47, "C2": -0.04, "C3": 0.97, "C4": 0.48, "C5": 0.49, "C6": -0.02, "C7": 0.48, "C8": 0.56, "C9": 0.51, "H1": 0.04, "H2": 0.03, "H3": 0.03, "H4": 0.07, "H5": 0.05, "H6": 0.05, "H7": 0.05, "H8": 0.63, "H9": 0.04, "H10": 0.05, "H11": 0.03, "H12": 0.04, "H13": 0.03, "H14": 0.62, "H15": 0.02, "H16": 0.03, "O1": -1.1, "O2": -1.12, "O3": -1.13, "O4": -1.2, "O5": -1.18}, "mean_basin_volumes_Å3": {"C": 7.0, "H": 5.7, "O": 14.3}}, "ground_state": {"method": "r²SCAN+rVV10", "program": "our DFT code", "energy_above_hull_meV_per_atom": 193, "magnetic_order": "none"}, "notes_on_the_results": {"notes": ["The remaining notes are on the crystal's structure and ground state.", "Its volume ends 8% smaller than in the measured structure from which it began. The calculation leaves out thermal and zero-point expansion."]}, "run_times": {"this_property": ["Our DFT code, r²SCAN+rVV10 single point with Bader charges (60 atoms, 96 k-points): 31 s on 16 vCPUs (AMD EPYC)."]}}